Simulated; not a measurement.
{"formula": "Ca6PdSb2", "space_group": "P-62m", "property": "Mössbauer parameters", "of": {"nucleus": "121Sb"}, "method": {"name": "r²SCAN+rVV10", "program": "dft", "known_error": "In our tests its isomer shifts missed 16 measured ones by 0.5 mm/s on average, and its quadrupole couplings missed 83 measured ones of various elements, three of them Sb's, by 10% in the median."}, "notes": ["The parameters are for atoms at rest. Velocities are for the γ ray of 37.13 keV. The coupling is eQVzz, for the ground level's tabulated quadrupole moment Q of −543 mb (Stone, IAEA, INDC(NDS)-0833, 2021).", "The hyperfine field rests on the calculated magnetic order, leaves out its orbital and dipolar parts, and isn't given as a value. At Sb in Pd₂MnSb it was 15% too large (Phys. Rev. C 13, OSTI 7362589).", "The isomer shift is against InSb, from the density at the nucleus by a straight line that is fitted to the measured shifts of 16 sites. In our tests that line put InSb itself at +0.47 mm/s, and not at zero. How well it ranks similar crystals hasn't been tested.", "Spin–orbit coupling is left out, which can move the gradients at and beside Sb. In our tests it moved some heavy elements' by next to nothing, and Bi's in Bi₂Se₃ by over half.", "The gradients are those of the magnetic state, whose order, uneven filling of the orbitals or slight distortion can give a site a gradient or an asymmetry that the structure's symmetry forbids."], "caution": "The crystal's structure or ground state is in some doubt; see the notes after the results.", "structure": {"cell": {"a": 8.281, "c": 4.499}, "sites": [["Ca", "3f", 0.4094, 0, 0], ["Ca", "3g", 0.7546, 0, 0.5], ["Pd", "1a", 0, 0, 0], ["Sb", "2d", "1/3", "2/3", 0.5]], "relaxed_in": "r²SCAN+rVV10", "starting_structure": "a calculated one from the Alexandria database"}, "values": {"sites": {"Sb": {"isomer_shift_mm_per_s": 1.43, "quadrupole_coupling_mm_per_s": 0.19, "Vzz_1e21_V_per_m2": -0.44, "asymmetry": 0, "Vzz_axis": "along c", "contact_hyperfine_field_T": null}}}, "ground_state": {"method": "r²SCAN+rVV10", "program": "dft", "energy_above_hull_meV_per_atom": 51, "magnetic_order": "ferromagnetic", "kind_of_order_is_decided_in_this_method": false}, "notes_on_the_results": {"notes": ["At Sb the calculation gives a contact hyperfine field of +0.4 T, counted as positive along the crystal's net spin moment.", "By Löwdin's projections, Sb's valence shell holds 1.58 s and 4.28 p electrons, of which the p orbital along the axis of Vzz holds 1.43 electrons, and the two across it 1.42 each on average. These counts move charge from anions to cations, so they compare only between sites with like neighbours, and to about 0.03 electron. In our tests an imbalance of under 0.2 electron followed the gradient poorly. In a few test crystals an s electron was worth about −19 mm/s of shift, and a p electron +1.", "The remaining notes are on the crystal's structure and ground state.", "The magnetic order is undecided, since a rougher run with opposed spins, which are slight within the atomic spheres, ended near or below parallel spins and wasn't followed up. DFT often gives a metal weak moments that the real one lacks, so this one's may not be real."]}, "run_times": {"this_property": ["r²SCAN+rVV10 single point with electric field gradients, 2 runs (9 atoms, spin-polarised): 80 s (896 k-points) and 1.7 min (1,800 k-points) on 16 vCPUs (AMD EPYC).", "r²SCAN+rVV10 single point (9 atoms, 396 k-points, spin-polarised): 56 s on 16 vCPUs (AMD EPYC).", "Together these used 64 vCPU-minutes."]}}